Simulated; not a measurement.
{"film": "amorphous In–Ga oxide (In:Ga = 1:2)", "defect": "an oxygen vacancy", "method": "Plane-wave PAW DFT in VASP 6.6.1, with the potentials In_d, Ga_d_GW, Zn, O and H, at 450 eV, in a periodic amorphous cell of about 72 metal atoms, made self-consistent at the one k-point (¼, ¼, ¼). Each run begins with a rough one in PBEsol, which in a charged cell gives a BRMIX warning, as it starts from neutral atoms. Every run is a single point at a structure that r²SCAN relaxed in our DFT code, in a cell that a learned potential had quenched. A defect's structure is a minimum from a search about one site. It needn't be the lowest there, nor its charge the stable one. The cell has one defect for about 100 O, and a uniform background cancels any charge. Its O are matched to the perfect film's by the least movement, which also names any vacant site, and a distance from the defect is from the nearest of that site and its H. The O K edge is the absorption of X-rays by one O's 1s electron, in the dipole approximation, as the mean of three polarisations. The cell is made self-consistent, without spin, with a whole 1s electron or half of one taken from that O and from the cell, in the meta-GGA r²SCAN or LAK. With that density held, the empty levels are found at four special k-points. A line's energy is its level, plus the cost in total energy of the whole hole in the same functional, plus one constant for each method, which puts crystalline ZnO's highest peak at 537.6 eV, the median of seven published spectra, which span 1.1 eV. Lines are Gaussians, 1 eV wide at half height, and there are no vibrations or excitations of a second electron. Everything is for 528 to 548 eV. The edge is where the cross-section first reaches 0.25 Mb, the mean energy is weighted by it, and a peak is a maximum that stands out by 3% of the highest. An initial-state shift is the depth of r²SCAN's 1s level with no hole, less the mean in the perfect cell. For that, the levels of the half of the atoms that lie furthest from the defect are aligned with the perfect cell's. The O is the hydroxyl's, or at a vacancy the one within 4 Å whose level the vacancy changes most, up or down. It's compared with the O at the same site of the perfect film. A film's spectrum would be the mean over all its O. In, Ga and Zn count as bonded to O within 2.65, 2.35 and 2.5 Å, and to H within 2.45, 2.2 and 2.25, and H to O within 1.3.", "film's_making": "The film is modelled by 8 cubic, periodic and stoichiometric cells of 180 atoms, with no surface and no hydrogen of their own. A learned potential cooled each from a melt, at 10 K/ps from 1,900 to 700 K, at no pressure. r²SCAN relaxed the cells to zero pressure, though a cube keeps a shear stress of about 1 GPa, and aged them: it put a vacancy (neutral, and +2) or a proton at each O, or a hydride beside each metal atom, relaxed, undid that and relaxed again, and kept any form that was over 0.04 eV lower with no O–O or metal–metal bond. A wider search can still find lower ones. A sputtered or ALD film isn't made so, and its structure may differ.", "known_errors": "At three sites in r²SCAN with a whole hole, a 3×3×3 mesh in place of the four k-points changed the cross-section by 1% on average, and moved the edge and peaks by at most 0.1 eV, though a faint peak can come or go. No larger cell was tried, and no second code has repeated a spectrum.", "lab_check": "Six measured peaks of crystalline β-Ga₂O₃, In₂O₃ and Mg(OH)₂ were compared with our nearest ones. On the scale that we had fixed beforehand, from the highest peaks of ZnO and MgO, r²SCAN's with a whole hole were 1.0 eV off on average, or 30% of the peaks' spacing, which misses our bar of 15%. That matched different peaks of MgO, so after seeing the spectra we set the scale here on ZnO alone. On it the miss is 0.5 eV (15%) with a whole hole in either functional, which is no fresh test. Half a hole does as well on the oxides, but gives no separate first peak in the hydroxide. The heights weren't checked, and we found no measured spectrum of a film like these or of a defect.", "series": "O K edges: oxygen vacancies in amorphous In–Ga oxide (In:Ga = 1:2)", "cell": {"name": "cell 4, site 93", "atoms_with_no_defect": "In24 Ga48 O108", "side_Å": 13.1, "film's_density_g/cm³": 5.82}, "charge": "0", "metals_about_the_vacant_site_in_the_perfect_film": "InGa2", "atoms_within_4_Å_of_the_defect_or_described_below,_by_their_numbers_in_this_cell,_xyz_in_Å": "the vacant site: 0.00 0.00 0.00; In 6: -1.52 0.61 -0.35; Ga 43: 1.05 1.12 -0.89; Ga 56: 1.52 -1.72 1.58; O 169: -2.44 -1.25 -0.67; O 155: 2.34 -0.07 -1.63; O 78: 0.08 0.41 2.94; O 161: 2.53 -0.24 1.60; O 76: -0.16 -2.33 2.00; O 106: 0.50 2.78 1.27; O 110: -2.24 1.53 1.51; Ga 54: -0.68 1.96 2.35; O 141: 0.11 -1.97 -2.56; O 89: 2.53 2.04 -0.14; O 134: 0.63 2.00 -2.49; In 7: -1.73 -2.76 0.67; O 171: 1.75 -2.96 0.21; O 75: -2.64 -1.40 1.99; Ga 67: 1.78 -1.23 -2.92; Ga 35: 0.93 -3.29 -1.44; O 117: -3.00 1.92 -1.08; In 1: 2.58 2.05 1.94", "about_this_form": ["The perfect film here is a lower form of the cell, to which the search for this defect led.", "The film doesn't go back once this defect is undone, so its changes include a lasting rearrangement."], "O": "atom 78", "is": "the most changed O within 4 Å", "neighbours_(and_how_many_O_each_metal_has)": "Ga at 1.82 Å (4 O), In at 2.21 Å (7 O), In at 2.22 Å (5 O)", "from_the_defect_Å": 2.97, "in_the_perfect_film": "Ga at 1.84 Å (4 O), Ga at 2.17 Å (5 O), In at 2.19 Å (7 O), In at 2.34 Å (5 O)", "moved_from_there_Å": 0.15, "initial-state_shift_in_r²SCAN_eV": -0.66, "of_which_the_change_from_the_perfect_film_eV": -0.45, "absorption_in_the_perfect_film": {"cross-section_in_Mb_at_every_0.5_eV_from_528_eV": {"r²SCAN, whole hole": "0.00 0.00 0.00 0.00 0.00 0.01 0.02 0.07 0.17 0.37 0.66 0.98 1.15 0.98 0.81 0.79 0.73 0.69 0.73 0.77 0.79 0.78 0.72 0.69 0.71 0.72 0.72 0.66 0.51 0.38 0.31 0.28 0.26 0.24 0.24 0.24 0.26 0.28 0.29 0.31 0.33", "r²SCAN, half a hole": "0.00 0.00 0.00 0.00 0.00 0.02 0.05 0.11 0.21 0.36 0.58 0.85 1.03 0.96 0.93 0.93 0.82 0.77 0.81 0.88 0.93 0.93 0.91 0.91 0.94 0.98 0.96 0.85 0.66 0.50 0.43 0.37 0.31 0.30 0.30 0.31 0.32 0.32 0.33 0.34 0.36", "LAK, whole hole": "0.00 0.00 0.00 0.00 0.00 0.01 0.02 0.07 0.18 0.36 0.63 0.94 1.11 0.97 0.81 0.79 0.71 0.66 0.69 0.73 0.76 0.74 0.68 0.66 0.67 0.67 0.68 0.66 0.54 0.41 0.33 0.28 0.25 0.24 0.24 0.24 0.25 0.27 0.28 0.30 0.32"}, "peaks_in_eV_(and_Mb)": {"r²SCAN, whole hole": "534.0 (1.15), 538.2 (0.79)", "r²SCAN, half a hole": "534.0 (1.03), 540.6 (0.98)", "LAK, whole hole": "534.0 (1.11), 538.1 (0.76)"}, "edge_eV": {"r²SCAN, whole hole": 532.22, "r²SCAN, half a hole": 532.16, "LAK, whole hole": 532.23}, "mean_energy_eV": {"r²SCAN, whole hole": 538.41, "r²SCAN, half a hole": 538.75, "LAK, whole hole": 538.43}}, "absorption_with_the_defect": {"cross-section_in_Mb_at_every_0.5_eV_from_528_eV": {"r²SCAN, whole hole": "0.00 0.00 0.00 0.00 0.01 0.03 0.09 0.19 0.38 0.68 1.00 1.03 0.81 0.72 0.77 0.72 0.63 0.65 0.67 0.66 0.60 0.59 0.67 0.74 0.72 0.67 0.60 0.49 0.38 0.30 0.32 0.36 0.33 0.31 0.36 0.39 0.38 0.37 0.35 0.32 0.30", "r²SCAN, half a hole": "0.00 0.00 0.00 0.01 0.03 0.06 0.12 0.22 0.39 0.66 0.93 0.98 0.81 0.77 0.88 0.83 0.77 0.78 0.80 0.74 0.69 0.76 0.88 0.93 0.94 0.89 0.76 0.59 0.44 0.41 0.45 0.41 0.37 0.40 0.43 0.44 0.44 0.42 0.39 0.36 0.36", "LAK, whole hole": "0.00 0.00 0.00 0.00 0.01 0.03 0.09 0.19 0.38 0.66 0.94 0.97 0.79 0.72 0.78 0.72 0.62 0.63 0.64 0.63 0.57 0.56 0.65 0.72 0.69 0.64 0.59 0.50 0.39 0.31 0.33 0.36 0.33 0.31 0.36 0.38 0.37 0.36 0.34 0.31 0.30"}, "peaks_in_eV_(and_Mb)": {"r²SCAN, whole hole": "533.3 (1.06), 535.1 (0.77), 537.0 (0.67), 539.5 (0.74), 543.5 (0.36), 545.5 (0.39)", "r²SCAN, half a hole": "533.3 (0.99), 535.1 (0.89), 536.9 (0.80), 540.0 (0.94), 543.0 (0.45), 545.3 (0.44)", "LAK, whole hole": "533.3 (1.00), 535.1 (0.78), 537.0 (0.64), 539.5 (0.72), 543.5 (0.36), 545.5 (0.38)"}, "edge_eV": {"r²SCAN, whole hole": 531.69, "r²SCAN, half a hole": 531.61, "LAK, whole hole": 531.68}, "mean_energy_eV": {"r²SCAN, whole hole": 538.42, "r²SCAN, half a hole": 538.64, "LAK, whole hole": 538.44}}, "change_from_the_perfect_film_eV": {"edge": {"r²SCAN, whole hole": -0.54, "r²SCAN, half a hole": -0.55, "LAK, whole hole": -0.54}, "mean energy": {"r²SCAN, whole hole": 0.0, "r²SCAN, half a hole": -0.11, "LAK, whole hole": 0.01}}, "run_times": ["r²SCAN ground state, with core levels and field gradients, in VASP, 2 runs (179 to 180 atoms): 654 to 759 s each on 16 vCPUs (AMD EPYC).", "r²SCAN single point with a core hole, and its absorption at that density, in VASP, 2 runs (179 to 180 atoms): 2,479 to 2,883 s each on 16 vCPUs (AMD EPYC).", "r²SCAN single point with half a core hole, and its absorption at that density, in VASP, 2 runs (179 to 180 atoms): 1,874 to 3,405 s each on 16 vCPUs (AMD EPYC, Intel Xeon).", "LAK single point with a core hole, and its absorption at that density, in VASP, 2 runs (179 to 180 atoms): 2,179 to 2,649 s each on 16 vCPUs (Intel Xeon).", "LAK ground state, with core levels and field gradients, in VASP, 2 runs (179 to 180 atoms): 691 to 1,138 s each on 16 vCPUs (AMD EPYC, Intel Xeon)."]}